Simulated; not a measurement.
{"formula": "(NH4)2NaAlF6", "space_group": "Fm-3m", "property": "elastic stiffness", "method": {"name": "r²SCAN, from the stresses under strains of about 1% with the atoms relaxed, at 0 K", "program": "dft", "known_error": "In our tests of r²SCAN on semiconductors and insulators without moments, the bulk modulus was typically 6% from the measured one (167 crystals), and the shear modulus 4%, mostly too high (57)."}, "notes": ["The constants are the independent ones, in Voigt's notation.", "The first three moduli are a polycrystal's, as Hill's means of Reuss's and Voigt's bounds, and they give the sound speeds and the Debye temperature. The hydrostatic bulk modulus is a single crystal's, in the limit of zero pressure. The minimum conductivity is Cahill's estimate of what vibrations alone would carry in the same solid fully disordered, at high temperature, and isn't the crystal's.", "An elastically stable crystal can still have unstable vibrations.", "The remaining notes are on the crystal's structure and ground state.", "The gap in r²SCAN is typically 20 to 30% too narrow, by our tests."], "structure": {"cell": {"a": 8.364}, "sites": [["Na", "4a", 0, 0, 0], ["Al", "4b", 0.5, 0.5, 0.5], ["N", "8c", 0.25, 0.25, 0.25], ["H", "32f", 0.3204, 0.3204, 0.3204], ["F", "24e", 0.2832, 0, 0]], "relaxed_in": "r²SCAN", "starting_structure": "a measured one from the Crystallography Open Database"}, "values": {"bulk_modulus_GPa": 46.0, "shear_modulus_GPa": 18.4, "young_modulus_GPa": 48.7, "poisson_ratio": 0.32, "elastically_stable": true, "elastic_constants_GPa": {"C11": 65.4, "C12": 36.3, "C44": 21.5}, "density_g_per_cm3": 2.27, "hydrostatic_bulk_modulus_GPa": 46.0, "bulk_modulus_bounds_GPa": [46.0, 46.0], "shear_modulus_bounds_GPa": [18.1, 18.7], "universal_anisotropy_index": 0.17, "bulk_over_shear_modulus": 2.5, "young_moduli_along_x_y_z_GPa": [39.5, 39.5, 39.5], "linear_compressibilities_along_x_y_z_per_TPa": [7.25, 7.25, 7.25], "longitudinal_sound_speed_km_per_s": 5.57, "transverse_sound_speed_km_per_s": 2.85, "mean_sound_speed_km_per_s": 3.19, "debye_temperature_K": 472, "minimum_lattice_thermal_conductivity_W_per_m_K": 1.6}, "ground_state": {"method": "r²SCAN", "program": "dft", "energy_above_hull_meV_per_atom": 0, "magnetic_order": "none"}, "run_times": {"this_property": ["r²SCAN relaxation in a fixed cell for the elastic constants, 2 runs (18 atoms, 5×5×5 k-mesh, 5 steps): 9 to 14 s each on 16 vCPUs (AMD EPYC).", "r²SCAN relaxation in a fixed cell for the elastic constants (18 atoms, 5×5×5 k-mesh, 1 step): 7 s on 4 vCPUs (AMD EPYC).", "Together these used 6.6 vCPU-minutes."]}}